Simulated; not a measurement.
{"formula": "Sc2CrFe5B2", "space_group": "P42_12", "property": "altermagnetism and spin splitting", "method": {"name": "r²SCAN", "program": "dft", "known_error": "Its classing of a given order agreed with a second analysis for all 137 antiferromagnets in our tests, so it is as sure as the calculated order and structure."}, "notes": ["The remaining notes are on the crystal's structure and ground state.", "r²SCAN puts the magnetic metals Cr, Fe and Co too low in energy beside many of their compounds, so one that has been made can seem unstable, most of all where that element is among its competing phases.", "r²SCAN can give a metal moments that are too large, or that the real one lacks, and can choose the wrong order."], "caution": "The crystal's structure or ground state is in some doubt; see the notes after the results.", "structure": {"cell": {"a": 9.035, "c": 2.966}, "sites": [["Sc", "4e", 0.1718, 0.1718, 0], ["Cr", "2c", 0, 0.5, 0.047], ["Fe", "2b", 0, 0, 0.5], ["Fe", "8g", 0.0677, 0.7179, 0.4879], ["B", "4e", 0.379, 0.379, 0]], "relaxed_in": "r²SCAN", "starting_structure": "a calculated one from the Alexandria database"}, "values": {"is_altermagnet": false, "largest_spin_moment_within_a_sphere_μB": 2.46, "best_other_order_less_best_altermagnet_meV_per_magnetic_atom": -19}, "ground_state": {"method": "r²SCAN", "program": "dft", "energy_above_hull_meV_per_atom": 219, "magnetic_order": "antiferromagnetic", "kind_of_order_is_decided_in_this_method": false}, "notes_on_the_results": {"notes": ["In the calculated order, spins are opposed in all of the Cr–Fe2 pairs at 2.44 Å and in none of the Fe1–Fe2 pairs at 2.62 Å. An element's sites are numbered as they come in the structure. The real crystal's pattern can be another.", "It isn't an altermagnet, since a translation takes one spin's atoms to the other's, which makes the two spins' bands the same at every k-point. Of the orders that were searched, the best altermagnet lies 19 meV per Cr or Fe atom higher. That compares the best order of each sort on the structure and k-points of the search's rougher runs, and so leaves out what each gains by relaxing.", "The remaining notes are on the crystal's structure and ground state.", "The crystal's relaxation began in space group P4/mbm with 20 atoms in the primitive cell, and didn't keep that symmetry.", "The magnetic order is undecided, since the lowest states are too close to rank with confidence."]}}